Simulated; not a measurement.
{"formula": "BiAlRhO6", "space_group": "P-31c", "property": "magnetocrystalline anisotropy and orbital moments", "method": {"name": "r²SCAN with spin–orbit coupling, by second variation with a local stand-in for r²SCAN's exchange–correlation kernel in the spins' response", "program": "dft", "known_error": "On 20 ferromagnetic metals in our tests, given their measured structures and orders, it had the measured easy direction for 15 and the anisotropy constant within a factor of two for 10, but another order can reverse its sign."}, "notes": ["These values belong to the calculated collinear order, which may well not be the real one, and another order would have others.", "The finest k-mesh has 2,048 points, with 115 empty bands and a smearing of 0.1 eV.", "The remaining notes are on the crystal's structure and ground state.", "Without a U, r²SCAN can turn an insulating oxide or halide with moments into a metal.", "The magnetic orders were compared without spin–orbit coupling, which is strong on Rh, and can change which is lowest.", "r²SCAN can give a metal moments that are too large, or that the real one lacks, and can choose the wrong order."], "caution": "The crystal's structure or ground state is in some doubt; see the notes after the results.", "structure": {"cell": {"a": 5.016, "c": 9.085}, "sites": [["Bi", "2b", 0, 0, 0], ["Al", "2c", "1/3", "2/3", 0.25], ["Rh", "2d", "2/3", "1/3", 0.25], ["O", "12i", 0.0102, 0.3634, 0.1346]], "relaxed_in": "r²SCAN", "starting_structure": "a calculated one from the Alexandria database"}, "values": {"anisotropy_constant_MJ_per_m3": null}, "ground_state": {"method": "r²SCAN", "program": "dft", "energy_above_hull_meV_per_atom": 81, "magnetic_order": "ferromagnetic"}, "notes_on_the_results": {"notes": ["None of the figures below is given as a value, since it is an oxide or a halide that comes out as a metal, which is often false and then spoils the anisotropy.", "Spin–orbit coupling is added to the collinear state by second variation. In r²SCAN the spin moments within atomic spheres are Rh 0.45, O 0.07 μB. The net spin moment gives μ₀M = 0.12 T.", "The spins come out lying in the plane at right angles to c. Along c they cost 0.381 meV per magnetic atom more, so K = −0.62 MJ/m³, to within about 0.09 from the k-points and their smearing.", "Orbital moments within atomic spheres, in second variation, with the spins along c and then along [1 −1 0], and positive where parallel to the atom's spin: Rh 0.025 and 0.062; O 0.002 and 0.002 μB.", "The remaining notes are on the crystal's structure and ground state.", "The Rh ions lie on a symmetry axis and, by a rough count from the net moment, may have their d level partly filled. Uniform strains that split it led to no clearly lower state, but no run started from a Jahn–Teller distortion that alternates from ion to ion. So r²SCAN could have missed a gap that needs such a distortion, or an order of the orbitals or charges."]}, "run_times": {"this_property": ["r²SCAN single point with force-theorem magnetic anisotropy, 2 runs (18 atoms, 256 k-points, spin-polarised): 31 s and 1.7 min (2,048-point k-mesh for the non-self-consistent bands) on 16 vCPUs (AMD EPYC).", "pymatgen, Ewald sums of magnetic dipoles: 1 s on 4 vCPUs (AMD EPYC).", "Together these used 36 vCPU-minutes."]}}